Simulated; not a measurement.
{"formula": "ZrO2", "space_group": "Pca2_1", "property": "a dopant's or impurity's charge states, levels and formation energy", "of": {"defect": "Ba on Zr's site"}, "series": ["Guests on Zr's site in ZrO2 (Pca2_1)", "Ba on Zr's site in different crystals"], "results": {"r²SCAN": {"method": {"name": "r²SCAN supercell at one k-point, searched from several starting structures in PBEsol, corrected for its size, and set against HSE06's band edges, with the energies of the states that are stable or nearly so from a larger supercell of 192 atoms", "program": "VASP 6.6.1 for the supercells and the alignment of the band edges, and our DFT code for the host's permittivities, gap in HSE06 and competing phases, with our own scripts for the search, the relaxations and the size correction", "known_error": "As it's run here, against 16 measured levels of s and p elements on a site (12 in Si or Ge), this method was 0.09 eV off on average, or 7% of the gap (34% at worst), where guessing mid-gap is 31% off. That passed our mark. It gave no value for 2 more. The tests of the method as it's run here weren't blind: the calculation, and our rules for which values count, were refined after results on those cases had been seen, though nothing was fitted to them. Formation energies were checked only for 8 interstitial 3d metals in Si, and were 0.43 eV (16%) from measured ones on average, and mostly too low.", "formation_energies": "They are VASP's, all lowered by 0.05 eV, which is our DFT code's difference from it on single points at a charge of −2, each with its own elements. That is because VASP's PAW files here are lighter. At a charge of +4 the shifted energy still lies about 0.13 eV above our DFT code's."}, "values": {"host_band_gap_in_HSE06_eV": 5.5, "stable_charges": null, "transition_levels": [{"charges": "0/-2", "above_valence_band_eV": 1.49, "below_conduction_band_eV": 4.0}], "formation_energy_with_fermi_level_at_valence_band_top_eV": {"0": 5.03, "-2": 8.02}, "formation_energy_with_fermi_level_in_mid_gap_eV": 2.52, "growth_for_these_energies": {"favours_the_defect": "most", "chemical_potentials_from_elements_at_0_K_eV": {"Ba": -5.69, "Zr": -8.99}, "in_equilibrium_with": ["O₂ gas at 1000 K and 1 bar", "solid BaZrO₃ from the Materials Project"]}}, "bader_charges": {"method": "Bader's partition of r²SCAN's density in our DFT code, on VASP's structures and spins, in units of e. They are usually much smaller than formal charges.", "by_the_cell's_charge": {"+4": {"guest": 1.59, "atom_that_it_replaces": 2.69, "nearest_neighbours": [{"element": "O", "count": 8, "mean_charge": -1.1, "in_the_perfect_crystal": -1.35}]}, "+1": {"guest": 1.58, "atom_that_it_replaces": 2.69, "nearest_neighbours": [{"element": "O", "count": 8, "mean_charge": -1.22, "in_the_perfect_crystal": -1.35}]}, "0": {"guest": 1.56, "atom_that_it_replaces": 2.69, "nearest_neighbours": [{"element": "O", "count": 8, "mean_charge": -1.26, "in_the_perfect_crystal": -1.35}]}, "−2": {"guest": 1.53, "atom_that_it_replaces": 2.69, "nearest_neighbours": [{"element": "O", "count": 7, "mean_charge": -1.33, "in_the_perfect_crystal": -1.35}]}}}, "second_code": {"method": "Our DFT code repeated the stable states in r²SCAN as single points on VASP's structures and spins, with its own PAW files and its own energies of the elements. It then searched each for a lower electronic state, with the spin free and the atoms held. The structures, the band edges, any change in a larger supercell and any hydrogen-like estimate are taken from the first calculation, so those aren't checked.", "levels_above_valence_band": {"(0/−2)": {"VASP_eV": 1.49, "dft_eV": 1.51, "difference_as_percent_of_the_gap": 0.2}}, "formation_energy_from_the_elements_in_mid_gap": {"VASP_eV": 5.88, "dft_eV": 5.83, "difference_as_percent": -0.9}, "search_by_charge": {"+4": "It found no state more than 0.05 eV lower.", "+1": "It found no state more than 0.05 eV lower.", "0": "It found no state more than 0.05 eV lower.", "−2": "It found no state more than 0.05 eV lower."}}, "g0w0": {"method": "Our DFT code ran G₀W₀ from r²SCAN, without spin–orbit coupling, on the host's own cell, with a k-mesh of 3×3×3, and on the defect's closed shells, with the supercell's 96 sites and one k-point. A closed shell's quasiparticle gives the level with the atoms held, and our own code corrects that for the cell's size, taking its charge as a point. VASP's energy of the relaxation that follows is added where an electron leaves, and subtracted where one arrives. A level that takes several electrons at once is the mean of its steps. These levels weren't converged in the cell's size or checked against measurements, and a d or f level can depend strongly on the functional from which G₀W₀ starts.", "host's_gap_eV": 5.74, "levels": {"(0/−2)": {"r²SCAN's_level_as_percent_of_HSE06's_gap": 27, "no_value_in_G₀W₀": "Some of the charge went to a band."}}}}, "HSE06": {"method": {"name": "HSE06 supercell at one k-point, with the atoms relaxed from where r²SCAN left them after a search in PBEsol, and corrected for its size, with r²SCAN's changes of energy in a larger supercell of 192 atoms", "program": "Our DFT code, after the semilocal runs in VASP 6.6.1, with our own scripts for the search, the relaxations and the size correction", "known_error": "As it's run here, against 18 measured levels of s and p elements on a site (13 in Si or Ge), this method was 0.08 eV off on average, or 9% of the gap (36% at worst), and mostly too high, where guessing mid-gap is 32% off. That passed our mark. The tests of the method as it's run here weren't blind: the calculation, and our rules for which values count, were refined after results on those cases had been seen, though nothing was fitted to them."}, "values": {"host_band_gap_eV": 5.53, "stable_charges": null, "transition_levels": [{"charges": "+4/0", "above_valence_band_eV": null, "below_conduction_band_eV": null}, {"charges": "0/-2", "above_valence_band_eV": 1.59, "below_conduction_band_eV": 3.93}]}}, "DD-RSH-CAM": {"method": {"name": "DD-RSH-CAM supercell at one k-point, with the atoms relaxed from where r²SCAN left them after a search in PBEsol, and corrected for its size, with r²SCAN's changes of energy in a larger supercell of 192 atoms", "program": "Our DFT code, after the semilocal runs in VASP 6.6.1, with our own scripts for the search, the relaxations and the size correction", "known_error": "As it's run here, against 16 measured levels of s and p elements on a site (13 in Si or Ge), this method was 0.10 eV off on average, or 10% of the gap (42% at worst), and mostly too high, where guessing mid-gap is 31% off. That passed our mark. It gave no value for 2 more. The tests of the method as it's run here weren't blind: the calculation, and our rules for which values count, were refined after results on those cases had been seen, though nothing was fitted to them."}, "values": {"host_band_gap_eV": 6.48, "stable_charges": null, "transition_levels": [{"charges": "+4/0", "above_valence_band_eV": null, "below_conduction_band_eV": null}, {"charges": "0/-2", "above_valence_band_eV": 2.26, "below_conduction_band_eV": 4.22}]}}}, "formation_energy_from_the_elements_in_mid_gap": {"about": "The guest comes from its element at 0 K, and any atom that it replaces returns to its own, so no compound limits their chemical potentials. The Fermi level is in the middle of HSE06's gap, and each method has its own lowest charge there. The elements have r²SCAN's structures and magnetic orders in each method, but for weak moments and moves worth under 0.05 eV, and any change that r²SCAN found in a larger supercell is added in each. Unless it's noted otherwise, the r²SCAN and rev-vdW-DF2 values are VASP's, shifted by our DFT code's difference from it on single points in r²SCAN. The HSE06 value comes from the same code and supercells as its levels, with no dispersion forces. The rev-vdW-DF2 value comes from single points in VASP on r²SCAN's structures and spins, at each charge within 0.5 eV of the lowest in r²SCAN. HSE06's and rev-vdW-DF2's formation energies haven't been checked against measurements. HSE06's value rests on elemental Zr, and a hybrid is poorly suited to a metal with partly filled d bands.", "r²SCAN": {"program": "VASP, shifted towards our DFT code", "charge": -2, "energy_eV": 5.83}, "HSE06": {"program": "our DFT code", "charge": -2, "energy_eV": 5.83, "by_charge_with_fermi_level_at_valence_band_top_eV": {"0": 8.17, "−2": 11.36}}, "rev-vdW-DF2": {"program": "VASP, shifted towards our DFT code", "charge": -2, "energy_eV": 5.15}, "agreement": {"on_the_sign": "they agree", "spread_eV": 0.68, "spread_as_percent_of_the_mean_size": 12}}, "explaining_quantities": {"about": "These are for the first supercell, and the charges that came out stable, except those whose energy is only an estimate. Each functional relaxes from the last one's structure, and stops once it's predicted to gain under 8 meV more (16 in r²SCAN, after its first step), so distances may be a few hundredths of an Å off its own minimum, or still the last one's. One k-point can split bonds that should be equal, by as much as 6% for a soft centre in a narrow gap, and so a splitting of that size doesn't show a real distortion. A guest's move off its site may be false too. Orbitals are Kohn–Sham ones at the supercell's one k-point, which misses the band edges, and count from that functional's own valence-band top with no correction for the cell's charge, so they aren't transition levels. The nearest atoms needn't all be bonded.", "host_band_edges_on_r²SCAN's_structure_with_the_mean_potentials_aligned": {"r²SCAN": {"valence_band_top_eV": 0.0, "conduction_band_bottom_eV": 4.39}, "HSE06": {"valence_band_top_eV": -0.73, "conduction_band_bottom_eV": 4.77}}, "host_static_permittivity_in_r²SCAN_principal_values": [21.9, 27.6, 28.1], "r²SCAN": {"moments_and_shares": "within VASP's atomic spheres", "nearest_atoms_of_the_replaced_atom_Å": {"O": [2.04, 2.13, 2.14, 2.16, 2.16, 2.26, 2.26]}, "by_charge": {"+4": {"is_settled": false, "nearest_atoms_Å": {"O": [2.48, 2.54, 2.55, 2.62, 2.64, 2.66, 2.69, 2.82]}, "guest_off_its_site_Å": 0.46, "largest_move_of_a_host_atom_Å": 1.8, "the_cell's_moment_μB": 0, "highest_filled_orbital": {"eV": -0.03, "percent_on_the_guest": 0}, "lowest_empty_orbital": {"eV": 3.55, "percent_on_the_guest": 0}}, "+1": {"is_settled": false, "nearest_atoms_Å": {"O": [2.46, 2.54, 2.54, 2.56, 2.63, 2.65, 2.66, 2.91]}, "guest_off_its_site_Å": 0.42, "largest_move_of_a_host_atom_Å": 1.04, "the_cell's_moment_μB": 1, "moment_on_the_guest_μB": 0.02, "highest_filled_orbital": {"eV": -0.04, "percent_on_the_guest": 1}, "lowest_empty_orbital": {"eV": 0.92, "percent_on_the_guest": 4}}, "0": {"is_settled": false, "nearest_atoms_Å": {"O": [2.46, 2.47, 2.55, 2.56, 2.65, 2.66, 2.71, 2.86]}, "guest_off_its_site_Å": 0.47, "largest_move_of_a_host_atom_Å": 1.09, "the_cell's_moment_μB": 0, "highest_filled_orbital": {"eV": -0.01, "percent_on_the_guest": 3}, "lowest_empty_orbital": {"eV": 3.61, "percent_on_the_guest": 3}}, "-2": {"is_settled": false, "no_atom_moved_in_this_functional": true, "nearest_atoms_Å": {"O": [2.32, 2.41, 2.5, 2.54, 2.55, 2.55, 2.57]}, "guest_off_its_site_Å": 0.16, "largest_move_of_a_host_atom_Å": 0.48, "the_cell's_moment_μB": 0, "highest_filled_orbital": {"eV": 0.3, "percent_on_the_guest": 8}, "lowest_empty_orbital": {"eV": 4.46, "percent_on_the_guest": 0}}}}, "HSE06": {"moments_and_shares": "Hirshfeld's and Voronoi's, in our DFT code", "nearest_atoms_of_the_replaced_atom_Å": {"O": [2.04, 2.13, 2.13, 2.15, 2.16, 2.26, 2.29]}, "by_charge": {"+4": {"is_settled": false, "nearest_atoms_Å": {"O": [2.46, 2.54, 2.55, 2.59, 2.65, 2.67, 2.7, 2.81]}, "guest_off_its_site_Å": 0.43, "largest_move_of_a_host_atom_Å": 1.81, "the_cell's_moment_μB": 0, "highest_filled_orbital": {"eV": -0.02, "percent_on_the_guest": 0}, "lowest_empty_orbital": {"eV": 5.17, "percent_on_the_guest": 1}}, "0": {"is_settled": false, "nearest_atoms_Å": {"O": [2.48, 2.54, 2.55, 2.65, 2.69, 2.7, 2.84]}, "guest_off_its_site_Å": 0.45, "largest_move_of_a_host_atom_Å": 1.12, "the_cell's_moment_μB": 0, "highest_filled_orbital": {"eV": -0.01, "percent_on_the_guest": 3}, "lowest_empty_orbital": {"eV": 5.33, "percent_on_the_guest": 2}}, "-2": {"is_settled": false, "nearest_atoms_Å": {"O": [2.33, 2.42, 2.51, 2.54, 2.55, 2.55, 2.57]}, "guest_off_its_site_Å": 0.17, "largest_move_of_a_host_atom_Å": 0.47, "the_cell's_moment_μB": 0, "highest_filled_orbital": {"eV": 0.26, "percent_on_the_guest": 7}, "lowest_empty_orbital": {"eV": 5.59, "percent_on_the_guest": 0}}}}, "DD-RSH-CAM": {"moments_and_shares": "Hirshfeld's and Voronoi's, in our DFT code", "nearest_atoms_of_the_replaced_atom_Å": {"O": [2.04, 2.12, 2.12, 2.13, 2.17, 2.26, 2.32]}, "by_charge": {"+4": {"is_settled": false, "nearest_atoms_Å": {"O": [2.46, 2.54, 2.57, 2.58, 2.65, 2.68, 2.74, 2.79]}, "guest_off_its_site_Å": 0.41, "largest_move_of_a_host_atom_Å": 1.84, "the_cell's_moment_μB": 0, "highest_filled_orbital": {"eV": -0.01, "percent_on_the_guest": 0}, "lowest_empty_orbital": {"eV": 6.17, "percent_on_the_guest": 2}}, "0": {"is_settled": false, "nearest_atoms_Å": {"O": [2.48, 2.52, 2.57, 2.64, 2.69, 2.74, 2.81]}, "guest_off_its_site_Å": 0.42, "largest_move_of_a_host_atom_Å": 1.14, "the_cell's_moment_μB": 0, "highest_filled_orbital": {"eV": -0.01, "percent_on_the_guest": 2}, "lowest_empty_orbital": {"eV": 6.41, "percent_on_the_guest": 2}}, "-2": {"is_settled": false, "nearest_atoms_Å": {"O": [2.33, 2.41, 2.52, 2.52, 2.54, 2.56, 2.57]}, "guest_off_its_site_Å": 0.16, "largest_move_of_a_host_atom_Å": 0.46, "the_cell's_moment_μB": 0, "highest_filled_orbital": {"eV": 0.26, "percent_on_the_guest": 7}, "lowest_empty_orbital": {"eV": 6.54, "percent_on_the_guest": 0}}}}}, "structure": {"host": {"relaxed_in": "r²SCAN", "relaxed_by": "our DFT code", "cell": {"a": 5.286, "b": 5.072, "c": 5.097}, "sites": [["Zr", "4a", 0.0306, 0.2335, 0], ["O", "4a", 0.1342, 0.4323, 0.3583], ["O", "4a", 0.2294, 0.9637, 0.7512]], "starting_structure": "a calculated one from the Materials Project"}, "defect_in_r²SCAN": {"supercell_vectors_Å": [[10.572, 0.0, 0.0], [5.286, -10.144, 0.0], [5.286, 0.0, -10.195]], "the_16_nearest_atoms_from_the_guest_by_charge_Å": {"+4, not settled": [["O", -1.38, -1.46, 1.45], ["O", -1.59, -1.52, -1.26], ["O", 1.39, -1.74, -1.25], ["O", 1.12, 0.89, 2.19], ["O", -1.12, 2.26, -0.76], ["O", 2.22, 0.85, 1.18], ["O", 1.4, -1.78, 1.45], ["O", -1.69, 1.21, 1.91], ["O", 0.77, 0.56, -3.03], ["O", -3.33, 0.56, -0.68], ["Zr", -0.09, 2.35, -2.65], ["O", 1.31, 3.13, -1.15], ["Zr", -0.14, -2.74, -2.33], ["Zr", -2.86, 2.15, 0.46], ["Zr", 2.59, -0.55, -2.57], ["Zr", -0.22, 2.53, 2.74]], "+1, not settled": [["O", -1.39, -1.46, 1.42], ["O", 2.36, 0.66, -0.67], ["O", 0.8, 0.73, 2.3], ["O", -1.58, -1.53, -1.3], ["O", 1.34, -1.86, -1.29], ["O", -1.18, 2.24, -0.78], ["O", 1.43, -1.74, 1.41], ["O", -1.82, 1.22, 1.93], ["O", 0.71, 0.59, -3.07], ["O", -3.32, 0.5, -0.67], ["Zr", -0.1, 2.39, -2.65], ["Zr", 2.54, -0.47, -2.52], ["O", 1.22, 3.22, -1.15], ["Zr", -0.19, 2.4, 2.73], ["Zr", 2.46, -0.38, 2.66], ["Zr", -2.92, 2.13, 0.46]], "0, not settled": [["O", 2.24, 0.69, -0.73], ["O", -1.32, -1.5, 1.45], ["O", -1.52, -1.57, -1.31], ["O", 0.89, 0.72, 2.3], ["O", -1.12, 2.27, -0.79], ["O", 1.4, -1.88, -1.27], ["O", 1.5, -1.76, 1.42], ["O", -1.73, 1.21, 1.94], ["O", -3.15, 0.47, -0.64], ["O", 0.78, 0.61, -3.14], ["Zr", 0.0, 2.38, -2.64], ["Zr", -2.84, 2.12, 0.46], ["Zr", 2.58, -0.42, -2.45], ["Zr", -0.1, 2.39, 2.72], ["Zr", -0.09, -2.73, -2.42], ["Zr", 2.53, -0.4, 2.67]], "-2, not settled": [["O", -0.84, 1.97, -0.88], ["O", -1.46, -1.3, 1.4], ["O", 2.09, 1.02, -0.93], ["O", 0.74, 0.91, 2.26], ["O", -1.66, -1.31, -1.42], ["O", 1.33, -1.65, -1.42], ["O", 1.45, -1.6, 1.39], ["O", -1.92, 1.53, 1.73], ["O", 0.66, 0.92, -3.33], ["O", -3.33, 0.87, -0.73], ["Zr", 2.45, -0.14, 2.57], ["Zr", -0.22, -2.46, -2.57], ["Zr", -0.21, -2.5, 2.54], ["Zr", 2.45, -0.12, -2.61], ["Zr", -2.59, -2.52, -0.01], ["O", -0.75, -3.49, -0.73]]}}}, "notes": {"on all the methods": ["Charges from +4 to −2 were calculated, in a supercell of 96 atoms whose images lie 10.6 Å apart. There, at one mean-value k-point, away from Γ, VASP relaxed 147 defect structures with PBEsol, and then, with r²SCAN, the best at each charge that the defect held. A relaxation stops, often at its first step in the second functional, once it is predicted to gain under 4 meV more in the first or 8 meV in the second (16 after its first step), and that gain is counted. One that runs out of steps may have up to 50 meV left. The size correction (after Kumagai and Oba) uses a static permittivity of 22 to 28 by axis. Of the structures in PBEsol, 56 began from random distortions, at charges of +4, +1, −1 and −2, and 22 of these came to no usable end. An earlier best structure at each such charge was also relaxed further in PBEsol, towards a tolerance of 0.2 meV. Where PBEsol left other forms near the best there, the lowest few were relaxed in r²SCAN too. Last, two in PBEsol began from the best structure of a nearby charge, which led to a lower state at a charge of 0. That stage, with its finds carried to nearby charges, lowered the first supercell's own state by 1.20 eV at 0.", "This Ba has no valence electron left to give once the defect's charge is −2, so at 0 and +4 the further holes are on the host's atoms.", "Only the nearest neighbours are listed, so longer bonds may be left out.", "Every value leaves out spin–orbit coupling, which in r²SCAN hardly changes the host's gap.", "The host was relaxed with its symmetry kept. On a coarser k-mesh that both codes took, VASP's gap with the supercell's PAW files differs from our DFT code's in HSE06 by +0.004 eV (+0.1%), and in DD-RSH-CAM by +0.013 eV (+0.2%).", "DD-RSH-CAM's share of exact exchange comes from the electronic permittivity in r²SCAN, and wasn't made self-consistent. Fitted to the screening in the random-phase approximation on r²SCAN's bands, its inverse range is 1.49 Å⁻¹.", "The search can still miss a lower structure. In 91 settled defects of a random sample, twelve further random starting structures at each charge that they held lowered the least energy at some Fermi level by over 0.1 eV in 11, in r²SCAN's first supercell. The median of those falls was 0.4 eV (17% of the gap), and the largest 1.9 eV. Counting unstable charges too, 27 of 424 states fell by over 0.1 eV. This record's search had one more round than was tested there, and how often that still misses a structure wasn't measured.", "To scale any error here, 0.1 eV is 1.8% of this crystal's gap in HSE06. The tests and other runs of ours that the methods' notes cite mostly used earlier builds of the programs."], "on r²SCAN": ["Aligned by the mean electrostatic potential, HSE06's valence-band top lies 0.73 eV below r²SCAN's, and its conduction-band bottom 0.38 eV above r²SCAN's, whose gap is 4.39 eV with the supercell's settings. Unless it is said below, a deep level stays put while those edges move, so its depth changes by that edge's shift.", "With r²SCAN, VASP also relaxed the states that are stable or nearly so in a larger supercell, of 192 atoms whose images lie 14.4 Å apart, and corrected them likewise. That changed their energies by +0.12 eV at +4, +0.10 eV at +3, +0.10 eV at +2, −0.04 eV at +1, −0.03 eV at 0, −0.06 eV at −1, −0.04 eV at −1 with the hole trapped and −0.13 eV at −2. The results include those changes, while the structures and the relaxation that follows a capture are the first cell's. Any other charge takes the change of the nearest one that was repeated without a trapped carrier. Counting from the valence-band top, the first cell alone gave (+4/+1) at 0.84 eV; (+1/0) at 0.96 eV; (0/−1) at 1.50 eV; (−1/−2) at 1.58 eV. Not all of that is settled. A still larger cell might move the formation energy by up to as much again, either way.", "The level (0/−2) takes more than one electron at once, but there the charge −1 lies 0.00 eV higher with its hole self-trapped (and its self-interaction taken out), so near that a negative U isn't shown.", "At a charge of −2, it has 7 O at 2.32 to 2.57 Å, where Zr had 7 O at 2.04 to 2.27 Å. At a charge of 0, it has 8 O at 2.46 to 2.86 Å, where Zr had 7 O at 2.04 to 2.27 Å, and lies 0.5 Å off the site, and one O atom has moved 1.1 Å away from the defect's site, and two O have formed a bond of 1.48 Å. At a charge of +1, with one unpaired electron and 82% of the atoms' spin on two O, it has 8 O at 2.46 to 2.91 Å, where Zr had 7 O at 2.04 to 2.27 Å, and lies 0.4 Å off the site, and one O atom has moved 1.0 Å away from the defect's site, and two O have formed a bond of 1.48 Å. At a charge of +4, it has 8 O at 2.48 to 2.82 Å, where Zr had 7 O at 2.04 to 2.27 Å, and lies 0.5 Å off the site, and one O atom has moved 1.8 Å off its site, and two O have formed a bond of 1.49 Å.", "At a charge of +2 it or the atoms near it can rearrange, but the best such structure that was found misses being stable by 0.62 eV where it comes nearest: it has 8 O at 2.50 to 2.77 Å, where Zr had 7 O at 2.04 to 2.27 Å, and lies 0.6 Å off the site, and one O atom has moved 1.2 Å away from the defect's site, and two O have formed a bond of 1.48 Å.", "The following capture's numbers are only for information, and aren't settled, since one of its two states is never stable. At a charge of −1 the defect can capture an electron from the conduction-band bottom, which frees 4.01 eV. The atoms then move, by 2.6 amu^½ Å in mass-weighted distance, and give 1.20 eV to phonons, so the emission peaks at 2.80 eV. Of that relaxation, 0.26 eV is the correction for the cell's size, mostly for the ions' polarisation beyond it. The motion and its forces are only those within the cell. By the forces that set off that motion, the phonons' mean energy is 68 meV, and so the Huang–Rhys factor is 18. That makes the band 0.68 eV wide at half its height in the cold, and 0.73 eV at 300 K. The two states' parabolas cross 1.6 eV up, which is the classical barrier to capture without light. Any error in HSE06's gap passes into these energies. This capture is at the level (−1/−2), 1.49 eV above the valence-band top and 4.01 eV below the conduction-band bottom. That isn't among the levels above, since the state at a charge of −1 misses being stable by 0.00 eV where it comes nearest. In that state the hole traps itself. It is shared by two O, which close from 2.37 to 2.08 Å and hold 51% and 26% of its orbital.", "At a charge of +1, but for the move of the valence-band top to HSE06's, holes are bound hardly more deeply than in the perfect crystal, if at all, and may lie on the host. So that charge isn't counted. The closed shell at a charge of +2 came out unstable beside a stable open one, from whose structure it may not have been started. So a lower form or spin of it may have been missed, and its energy and levels aren't settled. Whether a charge more positive than 0 is stable isn't known, since that turns on an energy that this method can't give.", "These numbers aren't settled, and are only for information. The charges that came out stable are +4, +1, 0 and −2. With the Fermi level at the valence-band top, the formation energy came out at 1.71 eV at a charge of +4, 3.12 eV at +3, 3.90 eV at +2 and 4.07 eV at +1. Counted from the valence-band top, the runs put the level (+4/+1) at 0.79 eV and the level (+1/0) at 0.96 eV.", "With the Fermi level at the valence-band top, the formation energy is 6.53 eV at a charge of −1. By these runs that charge is never stable.", "O₂ is taken as no richer than at 1000 K and 1 bar, and all else is at 0 K. With the Fermi level less than 1.49 eV below the conduction-band bottom its energy is below zero, so it would form until it had pushed the Fermi level back.", "The supercell's shape and volume were held, and the strain around this Ba reaches its images, so the formation energies may be too high or too low.", "HSE06 often makes so wide a gap too narrow, by a few tenths of an eV or, in the widest, by over 2 eV, so levels may lie further from one edge or both than is given, and one just inside the true gap may be missed. The edges' error also passes into the formation energies of charged states, and of those with a shallow or localised carrier.", "The chemical potentials rest on energies at 0 K in r²SCAN, by our DFT code, of the elements, the host and any competing phases, each relaxed within its symmetry and searched for lower magnetic states in small cells. Those phases were picked from lists of known and predicted crystals by earlier calculations and learned potentials' estimates, so one may have been missed. Unmeasured cells that seem to be only the host with a little of the guest weren't counted.", "Between the charges +4 and +1 this Ba's Bader charge changes by only 0.01 e, so the carriers that make that difference probably lie mostly on the host's atoms.", "Between the charges +1 and 0 this Ba's Bader charge changes by only 0.02 e, so the carriers that make that difference probably lie mostly on the host's atoms.", "Between the charges 0 and −2 this Ba's Bader charge changes by only 0.03 e, so the carriers that make that difference probably lie mostly on the host's atoms."], "on HSE06": ["Our DFT code then relaxed the perfect cell and eight of the defect's structures in HSE06, on the same lattice. The perfect cell's atoms moved by up to 0.02 Å, which gained 0.05 eV, and the defect's structures were given the same moves beforehand. The valence-band top and the gap of 5.53 eV are HSE06's by our DFT code for the crystal's own cell, whose atoms were relaxed likewise, but on a k-mesh and with its symmetry kept. That widened the gap by 0.03 eV.", "The study in r²SCAN has these doubts. At a charge of +1, but for the move of the valence-band top to HSE06's, holes are bound hardly more deeply than in the perfect crystal, if at all, and may lie on the host. So that charge isn't counted. The closed shell at a charge of +2 came out unstable beside a stable open one, from whose structure it may not have been started. So a lower form or spin of it may have been missed, and its energy and levels aren't settled. Whether a charge more positive than 0 is stable isn't known, since that turns on an energy that this method can't give. The hybrid started only from its structures, so a level beside a charge of +2 and +1 isn't settled here either.", "At each structure's end our DFT code searched for a lower electronic state, with the net spin free. The atoms were held in that search, so it can miss a state that is lower only once they have moved. For the states that count it found none more than 0.03 eV lower.", "With r²SCAN, VASP also relaxed the states that are stable or nearly so in a larger supercell, of 192 atoms whose images lie 14.4 Å apart, and corrected them likewise. That changed their energies by +0.12 eV at +4, +0.10 eV at +3, +0.10 eV at +2, −0.04 eV at +1, −0.03 eV at 0, −0.04 eV at −1 and −0.13 eV at −2. HSE06 wasn't run in that cell, and its energies at those charges are given the same changes. Any other charge takes the change of the nearest one that was repeated without a trapped carrier. Where its own hole is spread and not trapped, that state takes the change of the one without it.", "As the Fermi level rises through the gap, the defect's charge seems to go from +4 to 0, then −2. (+4/0) isn't settled, and came out 0.97 eV above the valence-band top and 4.55 eV below the conduction-band bottom. It takes more than one electron at once (negative U), and there the charge +3 lies 0.81 eV higher, +2 lies 0.59 eV higher and +1 lies 0.13 eV higher. (0/−2) lies 1.59 eV above the valence-band top and 3.93 eV below the conduction-band bottom. It takes more than one electron at once (negative U), and there the charge −1 lies 0.27 eV higher.", "Counting from the valence-band top, the study from r²SCAN's energies, in HSE06's gap of 5.50 eV on r²SCAN's structure, has (+4/+1) at 0.78 eV; (+1/0) at 0.96 eV; (0/−2) at 1.49 eV. Not all of that study's levels are settled.", "At a charge of −2, it has 7 O at 2.33 to 2.57 Å, where Zr had 7 O at 2.04 to 2.29 Å. At a charge of +4, it has 8 O at 2.46 to 2.81 Å, where Zr had 7 O at 2.04 to 2.29 Å, and lies 0.4 Å off the site, and one O atom has moved 1.8 Å off its site, and two O have formed a bond of 1.44 Å.", "At a charge of +2 it can rearrange, but the best such structure that was found misses being stable by 0.59 eV where it comes nearest: it has 8 O at 2.51 to 2.74 Å, where Zr had 7 O at 2.04 to 2.29 Å, and lies 0.7 Å off the site, and one O atom has moved 1.2 Å away from the defect's site, and two O have formed a bond of 1.43 Å.", "The defect's own relaxation in HSE06 gained 0.14 eV at +4, 0.10 eV at +3, 0.10 eV at +2, 0.06 eV at +1, 0.06 eV at 0, 0.03 eV at −1 and 0.02 eV at −2.", "The following capture's numbers are only for information, and aren't settled, since one of its two states isn't counted as stable. At a charge of 0 the defect can capture an electron from the conduction-band bottom, which frees 3.67 eV. Its luminescence isn't settled, since with the atoms held the charge of −1 didn't stay on the defect, so these numbers are only for information. The atoms then move, by 6.6 amu^½ Å in mass-weighted distance, and give 3.60 eV to phonons, so the emission peaks at 0.07 eV. Of that relaxation, 0.18 eV is the correction for the cell's size, mostly for the ions' polarisation beyond it. The motion and its forces are only those within the cell. By the forces that set off that motion, the phonons' mean energy is 50 meV, and so the Huang–Rhys factor is 72. That makes the band 1.00 eV wide at half its height in the cold, and 1.16 eV at 300 K. The two states' parabolas cross 0.00 eV up, which is the classical barrier to capture without light. Any error in HSE06's gap passes into these energies. This capture is at the level (0/−1), 1.86 eV above the valence-band top and 3.67 eV below the conduction-band bottom. That isn't among the levels above, since the state at a charge of −1 misses being stable by 0.27 eV where it comes nearest. In that state, with one unpaired electron and 86% of the atoms' spin on two O, it has 7 O at 2.35 to 2.58 Å, where Zr had 7 O at 2.04 to 2.29 Å.", "HSE06 often makes so wide a gap too narrow, by a few tenths of an eV or, in the widest, by over 2 eV, so levels may lie further from one edge or both than is given, and one just inside the true gap may be missed.", "At a charge of +4, some of the holes are in a bond between the host's own O atoms. In HSE06 the lowest such bond that we found in the perfect crystal, calculated likewise, has its own level (+2/0) 0.73 eV above the valence-band top. The perfect crystal wasn't tried with several such bonds, which may attract each other, so a level at which a second one forms may still be the host's."], "on DD-RSH-CAM": ["Our DFT code then relaxed the perfect cell and eight of the defect's structures in DD-RSH-CAM, on the same lattice. The perfect cell's atoms moved by up to 0.06 Å, which gained 0.20 eV, and the defect's structures were given the same moves beforehand. The valence-band top and the gap of 6.48 eV are DD-RSH-CAM's by our DFT code for the crystal's own cell, whose atoms were relaxed likewise, but on a k-mesh and with its symmetry kept. That widened the gap by 0.08 eV. DD-RSH-CAM's share of exact exchange falls from 100% at short range to 20% at long range, which is the inverse of the crystal's electronic permittivity, and is half way between at 0.3 Å. Where a band edge is made of d levels whose shell isn't full, DD-RSH-CAM's gap can be far too wide: by 1 to 3 eV in the monoxides from MnO to NiO (Liu et al., 2020, J. Phys.: Condens. Matter 32, 015502). In our tests it is 0.7 eV too wide in TiO₂, whose shell is empty, and in LiCoO₂, whose cobalt has no moment, it is 6.5 eV where HSE06 gives 4.2.", "The study in r²SCAN has these doubts. At a charge of +1, but for the move of the valence-band top to HSE06's, holes are bound hardly more deeply than in the perfect crystal, if at all, and may lie on the host. So that charge isn't counted. The closed shell at a charge of +2 came out unstable beside a stable open one, from whose structure it may not have been started. So a lower form or spin of it may have been missed, and its energy and levels aren't settled. Whether a charge more positive than 0 is stable isn't known, since that turns on an energy that this method can't give. The hybrid started only from its structures, so a level beside a charge of +2 and +1 isn't settled here either.", "At each structure's end our DFT code searched for a lower electronic state, with the net spin free. The atoms were held in that search, so it can miss a state that is lower only once they have moved. For the states that count it found none more than 0.03 eV lower.", "With r²SCAN, VASP also relaxed the states that are stable or nearly so in a larger supercell, of 192 atoms whose images lie 14.4 Å apart, and corrected them likewise. That changed their energies by +0.12 eV at +4, +0.10 eV at +3, +0.10 eV at +2, −0.04 eV at +1, −0.03 eV at 0, −0.04 eV at −1 and −0.13 eV at −2. DD-RSH-CAM wasn't run in that cell, and its energies at those charges are given the same changes. Any other charge takes the change of the nearest one that was repeated without a trapped carrier. Where its own hole is spread and not trapped, that state takes the change of the one without it.", "As the Fermi level rises through the gap, the defect's charge seems to go from +4 to 0, then −2. (+4/0) isn't settled, and came out 1.63 eV above the valence-band top and 4.85 eV below the conduction-band bottom. It takes more than one electron at once (negative U), and there the charge +3 lies 0.78 eV higher, +2 lies 0.61 eV higher and +1 lies 0.09 eV higher. (0/−2) lies 2.26 eV above the valence-band top and 4.22 eV below the conduction-band bottom. It takes more than one electron at once (negative U), and there the charge −1 lies 0.23 eV higher.", "Counting from the valence-band top, the study from r²SCAN's energies, in HSE06's gap of 5.5 eV, has (+4/+1) at 0.78 eV; (+1/0) at 0.96 eV; (0/−2) at 1.49 eV. That puts (+4/+1) 4.71 eV, (+1/0) 4.53 eV and (0/−2) 4.00 eV below HSE06's conduction-band bottom. Not all of that study's levels are settled.", "At a charge of −2, it has 7 O at 2.33 to 2.57 Å, where Zr had 7 O at 2.03 to 2.33 Å. At a charge of +4, it has 8 O at 2.46 to 2.79 Å, where Zr had 7 O at 2.03 to 2.33 Å, and lies 0.4 Å off the site, and one O atom has moved 1.8 Å off its site, and two O have formed a bond of 1.43 Å.", "At a charge of +2 it can rearrange, but the best such structure that was found misses being stable by 0.61 eV where it comes nearest: it has 8 O at 2.50 to 2.71 Å, where Zr had 7 O at 2.03 to 2.33 Å, and lies 0.6 Å off the site, and 2 O atoms have moved 0.9 to 1.2 Å off their sites, and two O have formed a bond of 1.42 Å.", "The defect's own relaxation in DD-RSH-CAM gained 0.31 eV at +4, 0.27 eV at +3, 0.25 eV at +2, 0.17 eV at +1, 0.15 eV at 0, 0.09 eV at −1 and 0.06 eV at −2.", "The following capture's numbers are only for information, and aren't settled, since one of its two states isn't counted as stable. At a charge of 0 the defect can capture an electron from the conduction-band bottom, which frees 4.00 eV. Its luminescence isn't settled, since with the atoms held the charge of −1 didn't stay on the defect, so these numbers are only for information. The atoms then move, by 6.5 amu^½ Å in mass-weighted distance, and give 3.78 eV to phonons, so the emission peaks at 0.22 eV. Of that relaxation, 0.16 eV is the correction for the cell's size, mostly for the ions' polarisation beyond it. The motion and its forces are only those within the cell. By the forces that set off that motion, the phonons' mean energy is 32 meV, and so the Huang–Rhys factor is 119. That makes the band 0.82 eV wide at half its height in the cold, and 1.10 eV at 300 K. The two states' parabolas cross 0.00 eV up, which is the classical barrier to capture without light. Any error in DD-RSH-CAM's gap passes into these energies. This capture is at the level (0/−1), 2.48 eV above the valence-band top and 4.00 eV below the conduction-band bottom. That isn't among the levels above, since the state at a charge of −1 misses being stable by 0.23 eV where it comes nearest. In that state, with one unpaired electron and 87% of the atoms' spin on two O, it has 7 O at 2.36 to 2.57 Å, where Zr had 7 O at 2.03 to 2.33 Å.", "At a charge of +4, some of the holes are in a bond between the host's own O atoms. In DD-RSH-CAM the lowest such bond that we found in the perfect crystal, calculated likewise, has its own level (+2/0) 1.41 eV above the valence-band top. The perfect crystal wasn't tried with several such bonds, which may attract each other, so a level at which a second one forms may still be the host's."]}, "run_times": ["HSE06 single point, with a search for lower states, in our DFT code, 2 runs (96 atoms): 512 to 734 s each on 8 vCPUs (AMD EPYC).", "HSE06 relaxation, with a search for lower states, in our DFT code, 9 runs (96 atoms): 405 to 2,569 s each on 8 vCPUs (AMD EPYC, Intel Xeon).", "HSE06 band edges of the host in our DFT code (12 atoms): 16 s on 16 vCPUs (AMD EPYC).", "HSE06 relaxation of the host's own cell in our DFT code (12 atoms): 37 s on 8 vCPUs (AMD EPYC).", "HSE06 band edges of the host in our DFT code (12 atoms): 73 s on 8 vCPUs (Intel Xeon).", "DD-RSH-CAM single point, with a search for lower states, in our DFT code, 2 runs (96 atoms): 825 to 1,327 s each on 8 vCPUs (AMD EPYC).", "DD-RSH-CAM relaxation, with a search for lower states, in our DFT code, 9 runs (96 atoms): 855 to 5,287 s each on 8 vCPUs (AMD EPYC, Intel Xeon).", "DD-RSH-CAM band edges of the host in our DFT code (12 atoms): 26 s on 16 vCPUs (AMD EPYC).", "DD-RSH-CAM relaxation of the host's own cell in our DFT code (12 atoms): 79 s on 8 vCPUs (AMD EPYC).", "DD-RSH-CAM band edges of the host in our DFT code (12 atoms): 36 s on 8 vCPUs (AMD EPYC).", "HSE06 single point of a reference in our DFT code, 2 runs (1 to 2 atoms): 19 to 41 s each on 8 vCPUs (AMD EPYC).", "r²SCAN single point, with a search for lower states, in our DFT code, 5 runs (96 atoms): 55 to 106 s each on 8 vCPUs (AMD EPYC).", "r²SCAN single point of a reference in our DFT code, 2 runs (1 to 2 atoms): 2 to 8 s each on 8 vCPUs (AMD EPYC).", "G₀W₀ of the host in our DFT code (12 atoms): 18 s on 16 vCPUs (AMD EPYC).", "G₀W₀ of a doped supercell in our DFT code, 2 runs (96 atoms): 80 to 127 s each on 16 vCPUs (AMD EPYC)."]}